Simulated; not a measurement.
{"formula": "Ag4MnGe2S7", "space_group": "Cc", "property": "lattice thermal conductivity", "of": {"temperature_K": 600}, "method": {"name": "the phonons' Boltzmann equation with three-phonon, four-phonon and isotope scattering but none by spins, and wave-like tunnelling between branches, on forces from r²SCAN", "program": "The DFT code, phono3py 4.13 and FourPhonon 1.3, with our own scripts for the force constants", "known_error": "In our tests near 300 K, some in PBEsol, crystals that were too anharmonic for this method or had imaginary modes came out at 0.3 to 4 times the measured value."}, "notes": ["The crystal is taken as perfectly ordered, and any mixing of its elements on one kind of site, as in a solid solution, would usually lower the conductivity, and greatly if their masses differ widely.", "An element's sites are numbered in the order in which the structure lists them.", "Wavevectors q are in the reciprocal axes of the conventional cell.", "The remaining notes are on the crystal's structure and ground state.", "r²SCAN can choose the wrong magnetic order, or give one to a crystal that really has none."], "caution": "Some of these results are doubtful; see the notes after them.", "values": {"conductivity_W_per_m_K": null}, "structure": {"cell": {"a": 17.499, "b": 6.776, "c": 10.463, "beta": 93.29}, "sites": [["Ag", "4a", 0, 0.1222, 0], ["Ag", "4a", 0.0596, 0.3164, 0.3444], ["Ag", "4a", 0.2143, 0.3017, 0.0687], ["Ag", "4a", 0.2771, 0.1676, 0.4489], ["Mn", "4a", 0.4307, 0.1805, 0.1574], ["Ge", "4a", 0.1408, 0.1731, 0.7396], ["Ge", "4a", 0.3533, 0.3265, 0.7943], ["S", "4a", 0.0495, 0.2073, 0.582], ["S", "4a", 0.1042, 0.3332, 0.9072], ["S", "4a", 0.1745, 0.135, 0.2705], ["S", "4a", 0.245, 0.3348, 0.6575], ["S", "4a", 0.3353, 0.1785, 0.9788], ["S", "4a", 0.3846, 0.3615, 0.3368], ["S", "4a", 0.4443, 0.1753, 0.6916]], "relaxed_in": "r²SCAN", "starting_structure": "a guess, made by putting other elements into another crystal's structure, and relaxing or resizing it with learned potentials"}, "ground_state": {"method": "r²SCAN", "program": "dft", "energy_above_hull_meV_per_atom": 1, "magnetic_order": "antiferromagnetic"}, "notes_on_the_results": {"notes": ["The conductivity isn't settled, since in displacements as large as thermal motion's at 600 K the cubic forces are 32.1% of the harmonic ones, and we trust force constants of the lattice at rest only up to 30%. The fitted force constants give no imaginary phonon.", "Its phonons' widths are on average 20.4% of their frequencies, counting none as over 100%, where we trust this perturbation theory only up to 8%. Without four-phonon scattering, whose calculated rates are unsure once they are so high, the mean width would be 9.7%. The solution itself came to 0.31 W/(m K), as a mean over directions. That and the figures below may be far off, and count as no values. In our tests, crystals that were too anharmonic mostly came out at 0.4 to 0.9 times their measured conductivities, but CuI at 4 times. The force constants were fitted to the forces in 70 randomly displaced supercells, with Born charges found by perturbation theory with PBEsol+U, on the crystal as relaxed in that, with a U of 3.9 eV on Mn.", "By direction, the solution came to 0.34 W/(m K) along a, 0.29 along b and 0.31 along c, and its principal values are 0.29, 0.30 and 0.35. The lowest lies along b.", "The forces are those of the antiferromagnetic state that was calculated, at 0 K. Its spins then have less symmetry than the crystal, so the fit averages the force constants over their domains, and misses the harmonic forces by 0.5%. Heat that the spins carry is left out, and so is their scattering of phonons. That scattering would lower the lattice's part, above all where the spins are disordered. In our test at 300 K, MnF₂, MnO and MnTe, and NiO and Fe₂O₃ with a U, came out at 0.7 to 1.4 times their measured conductivities, but Cr₂O₃ at 3.4 times.", "The heat capacity is 1.83 MJ/(m³ K). In displacements as large as classical thermal motion's, the cubic forces are 32% of the harmonic ones. The strongest bonds set that figure, which says little of a loosely held atom. Over all the modes, most of which carry little heat, the phonons' widths are on average 20.4% of their frequencies, and would be 9.7% without four-phonon scattering. Four-phonon collisions make 44% of the scattering of those that carry the heat.", "Half of the heat is carried by phonons below 17 cm⁻¹, and nine tenths below 118, in a spectrum that reaches 423. Half is carried by free paths of over 5.6 nm, in modes that hold 0.15% of the heat capacity. Half is carried by phonons that are faster than 1.6 km/s, and half by those that live longer than 2.9 ps. These medians follow whichever modes still carry the heat, so more scattering can raise them.", "By frequency, in steps of 50 cm⁻¹ from zero, the shares of the heat are 78, 9, 6, 1, 1 and 2%, with 4% above 300. By branch, counted from the lowest at each wavevector, the first 6 carry 21, 41, 10, 0, 1 and 0%, and the other 78 together 26%.", "These are the 8 modes with the largest shares of the heat on this mesh of 210 wavevectors, each with its number of equivalent wavevectors, its frequency, speed and lifetime, and their joint share: branch 2 at q = (0, 1/7, 0), ×2, 12 cm⁻¹, 1.7 km/s, 15 ps, 8.5%; branch 2 at q = (0, 0, 1/5), ×2, 12 cm⁻¹, 1.9 km/s, 12 ps, 7.7%; branch 1 at q = (0, 0, 1/5), ×2, 11 cm⁻¹, 1.6 km/s, 14 ps, 6.3%; branch 2 at q = (1/3, 0, 0), ×2, 13 cm⁻¹, 1.9 km/s, 9.5 ps, 6.0%; branch 3 at q = (1/3, 0, 0), ×2, 26 cm⁻¹, 3.4 km/s, 2.9 ps, 5.7%; branch 2 at q = (1/3, 0, −1/5), ×2, 16 cm⁻¹, 1.7 km/s, 9.8 ps, 4.5%; branch 1 at q = (1/3, 0, 0), ×2, 10 cm⁻¹, 1.5 km/s, 11 ps, 4.2%; branch 2 at q = (1/3, 1/7, 0), ×4, 17 cm⁻¹, 1.6 km/s, 3.9 ps, 3.1%. The modes nearest Γ also stand for the longer waves that the mesh misses, so their shares, and those of the lowest frequencies, depend on the mesh. The four-phonon rates are sampled at random, so the lifetime and share of a mode that is scattered mostly that way can be far off.", "It would be 25% higher without four-phonon scattering, the same with one isotope of each element, and the same by relaxation times. Tunnelling between modes gives 79% of it, or 0.25 W/(m K), which is left out of the shares of the heat above. Our own correction for the longest sound waves, which phono3py's mesh samples poorly, gives 5% of the conductivity. In grains of 100 nm, whose walls scatter every phonon, it is 0.31 W/(m K), or 100% as much. That includes 0.25 W/(m K) of tunnelling, which was calculated again with the walls' scattering added to the modes' widths. Of the heat in those grains, tunnelling aside, half is carried below 21 cm⁻¹ and nine tenths below 134, and the lowest three branches carry 69%. With tunnelling, the conductivity within such a grain is 0.33 W/(m K) along a, 0.28 along b and 0.30 along c. Tunnelling isn't calculated again for the mean values without four-phonon scattering and with one isotope of each element, but is held at 0.25 W/(m K).", "By the fitted force constants, the lowest optical mode at Γ is 29 cm⁻¹, with 84% of its kinetic energy on Ag (50% on Ag3 and 18% on Ag2); and the lowest mode of the waves that double the cell, at the zone-boundary point q = (1, 0, 0), is 22 cm⁻¹, with 74% of its kinetic energy on Ag (43% on Ag3 and 19% on Ag4) and 17% on S. Under 40 cm⁻¹ the fit can be off by tens of cm⁻¹, and can hide a weak instability. A mode can be low because its atoms are heavy, so these shares needn't show which atom is held most loosely.", "At 600 K its phonons are strongly damped. Heat then also shifts their frequencies, which is left out, and can change the value by a third or more.", "A separate calculation of its harmonic spectrum, by frozen waves, found no imaginary mode at its own wavevectors.", "The remaining notes are on the crystal's structure and ground state.", "Without a U, the gap in r²SCAN of a compound with moments on an open d shell can be several times too narrow."]}, "run_times": {"this_property": ["Drawing of randomly displaced supercells: 11 s on 4 vCPUs (AMD EPYC).", "r²SCAN single point, 72 runs (spin-polarised): from 65 s (168 atoms, 4 k-points) to 13 min (280 atoms, 4 k-points) on 16 vCPUs, summing to 5.0 h.", "r²SCAN single point, 2 runs (280 atoms, 2×2×2 k-mesh, spin-polarised): 8.0 to 9.8 min each on 32 vCPUs (Intel Xeon).", "PBEsol+U single point, 3 runs (56 atoms, spin-polarised): from 78 s (12 k-points) to 4.0 min (4×4×4 k-mesh) on 16 vCPUs (Intel Xeon), summing to 7.7 min.", "PBEsol+U relaxation (56 atoms, 18 k-points, spin-polarised, 7 steps): 5.0 min on 16 vCPUs (Intel Xeon).", "PBEsol+U single point with band energies, 3 runs (56 atoms, 45 k-points, spin-polarised): from 1.9 min (bands at 22 k-points) to 7.2 min (bands at 80 k-points) on 16 vCPUs, summing to 12 min.", "PBEsol+U DFPT permittivity and Born charges with their ground state (56 atoms, 24 k-points, 48-point k-mesh for the density and further k-points of its own for the field's response, spin-polarised): 54 min on 32 vCPUs (Intel Xeon).", "phono3py and FourPhonon, phonon Boltzmann transport with three-phonon scattering and randomly sampled four-phonon processes, after a fit of force constants to given forces (28 atoms, 210 three-phonon q-points): 22 min on 32 vCPUs (AMD EPYC).", "Together these used 136 vCPU-hours."]}}